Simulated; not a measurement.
{"formula": "Sr6Fe5O15", "space_group": "P1", "property": "band gap", "method": {"name": "HSE06, without phonons or spin–orbit coupling", "program": "dft", "known_error": "In our tests on 44 magnetic insulators of 3d metals, HSE06 missed the measured gap, mostly an edge of absorption, by 0.7 eV on average, and was usually too wide."}, "notes": ["The least direct gap is taken within one spin.", "HSE06's band edges were sought on its k-mesh, at points where the ground state's bands lie at or near their edges, and where its own levels pointed to a narrower gap. So a place that symmetry doesn't fix is usually taken from those bands, and is only rough.", "Coordinates of k are in the reciprocal axes of the conventional cell.", "The remaining notes are on the crystal's structure and ground state.", "r²SCAN+U can choose the wrong magnetic order, or give one to a crystal that really has none.", "With a U, an order of the d orbitals can distort a crystal far more than it really does."], "caution": "The crystal's structure or ground state is in some doubt; see the notes after the results.", "structure": {"cell": {"a": 7.008, "b": 7.026, "c": 7.058, "alpha": 87.22, "beta": 86.62, "gamma": 87.08}, "sites": [["Sr", "1a", 0, 0, 0], ["Sr", "1a", 0.1242, 0.5338, 0.8096], ["Sr", "1a", 0.2847, 0.3547, 0.3556], ["Sr", "1a", 0.4597, 0.8497, 0.1742], ["Sr", "1a", 0.6401, 0.7094, 0.6351], ["Sr", "1a", 0.8247, 0.1796, 0.4984], ["Fe", "1a", 0.0437, 0.7521, 0.4067], ["Fe", "1a", 0.2386, 0.9519, 0.5923], ["Fe", "1a", 0.4385, 0.1537, 0.7956], ["Fe", "1a", 0.6428, 0.361, 0.9936], ["Fe", "1a", 0.8445, 0.5603, 0.1982], ["O", "1a", 0.1006, 0.6398, 0.1453], ["O", "1a", 0.1438, 0.0167, 0.3359], ["O", "1a", 0.183, 0.203, 0.7189], ["O", "1a", 0.3071, 0.6959, 0.4956], ["O", "1a", 0.3599, 0.8974, 0.8477], ["O", "1a", 0.3915, 0.2174, 0.0446], ["O", "1a", 0.4941, 0.0746, 0.5397], ["O", "1a", 0.4961, 0.4011, 0.7439], ["O", "1a", 0.5924, 0.4904, 0.2489], ["O", "1a", 0.6911, 0.1109, 0.8583], ["O", "1a", 0.7659, 0.6006, 0.9295], ["O", "1a", 0.789, 0.8125, 0.2848], ["O", "1a", 0.8932, 0.3068, 0.1333], ["O", "1a", 0.9439, 0.5016, 0.4873], ["O", "1a", 0.9796, 0.8632, 0.6603]], "relaxed_in": "r²SCAN+U (U = 2.5 eV on Fe)", "starting_structure": "a guess, made by putting other elements into another crystal's structure, and relaxing or resizing it with learned potentials"}, "values": {"band_gap_eV": 1.86, "gap_type": "between opposite spins", "valence_top_at": "near k = (0.42, 0.27, 0.29)", "conduction_bottom_at": "Γ", "least_direct_gap_eV": 1.92, "least_direct_gap_at": "zone-boundary point k = (0, 0.5, 0)", "sizes_of_the_largest_moments_within_atomic_spheres_μB": {"Fe": 3.92, "O": 0.33}}, "ground_state": {"method": "r²SCAN+U", "program": "dft", "energy_above_hull_meV_per_atom": 94, "band_gap_eV": 0.73, "magnetic_order": "ferrimagnetic", "kind_of_order_is_decided_in_this_method": false}, "notes_on_the_results": {"notes": ["The valence top is in the majority spin, and the conduction bottom in the other.", "The remaining notes are on the crystal's structure and ground state.", "The crystal's relaxation began in space group R32 with 26 atoms in the primitive cell, and didn't keep that symmetry.", "The magnetic order is undecided, since the states that were compared may fill their orbitals differently.", "Against the structure on which the magnetic orders were first compared, the lowest one's relaxation shifts atoms by up to 0.22 Å."]}, "run_times": {"this_property": ["HSE06 single point with band energies (26 atoms, 3×3×3 k-mesh, bands at 10 k-points, spin-polarised): 3.1 min on 16 vCPUs (AMD EPYC)."]}}